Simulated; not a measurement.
{"material": "amorphous Ge₂₉Si₁₈Se₅₃", "nominal_atomic_percent": {"Ge": 29.0, "Se": 53.0, "Si": 18.0}, "how_its_cells_were_made": "A learned potential (a NEP) cooled 6 melts of about 100 atoms (starting temperature 1200 K) at 0.7 K/ps, under 0.3 GPa, and another, PET-MAD, annealed them. VASP, in r²SCAN+rVV10 without spin, then relaxed each glass's atoms and volume at 0 K. The melts were cooled under a load, which was chosen to bring six trial glasses near their measured densities. So fast a quench leaves more disorder than a real glass has, and the composition may really crystallise or unmix.", "cell": "Number 2 of 6. One cell's values scatter about the glass's.", "atoms_in_the_cell": {"Ge": 29, "Se": 53, "Si": 18}, "structure": {"method": "A learned potential's quench, last relaxed in r²SCAN+rVV10 by our DFT code.", "cubic_cell_side_angstrom": 13.94, "positions_angstrom": {"Ge": [[2.28, 4.17, 11.77], [1.64, 5.6, 1.77], [4.94, 9.39, 4.08], [12.06, 12.34, 6.58], [13.29, 9.41, 10.29], [0.71, 12.02, 8.41], [4.3, 2.86, 3.18], [0.77, 0.17, 0.67], [12.84, 7.01, 10.39], [2.41, 1.03, 2.95], [1.21, 6.69, 13.54], [4.06, 5.08, 1.94], [12.88, 5.75, 6.7], [7.93, 2.42, 0.39], [7.56, 0.06, 6.9], [0.11, 6.7, 3.35], [11.99, 5.24, 3.04], [1.41, 9.22, 13.71], [6.12, 3.97, 10.25], [5.88, 3.53, 12.82], [12.49, 8.73, 4.05], [12.87, 5.97, 12.59], [13.09, 0.87, 8.19], [2.59, 3.36, 7.74], [1.56, 9.28, 6.28], [4.22, 10.92, 7.75], [8.97, 7.58, 2.26], [5.33, 3.24, 5.49], [10.69, 6.47, 0.01]], "Se": [[11.34, 10.42, 9.33], [9.63, 1.44, 2.43], [9.18, 5.25, 12.37], [7.95, 0.01, 13.57], [5.48, 0.64, 10.58], [2.07, 9.03, 3.55], [11.8, 13.69, 4.48], [9.04, 8.98, 11.75], [7.52, 8.53, 4.3], [0.46, 5.78, 8.97], [0.85, 11.63, 5.98], [10.38, 10.64, 5.71], [1.17, 1.5, 5.07], [5.58, 10.79, 9.75], [6.48, 7.59, 13.86], [4.46, 6.73, 3.72], [7.91, 5.28, 2.59], [10.11, 11.36, 2.06], [3.6, 2.8, 13.28], [3.45, 9.71, 12.53], [12.2, 0.4, 0.53], [0.62, 3.4, 1.91], [3.39, 6.38, 12.41], [4.43, 1.82, 7.14], [11.78, 10.69, 13.29], [6.05, 1.52, 2.08], [8.19, 5.17, 7.48], [6.29, 6.68, 10.47], [5.18, 7.06, 7.21], [8.26, 8.96, 8.03], [3.71, 13.0, 3.82], [0.15, 12.11, 2.25], [12.72, 3.67, 11.86], [7.62, 2.31, 5.5], [8.63, 12.45, 10.3], [0.89, 12.54, 12.0], [3.14, 13.04, 8.48], [1.07, 5.3, 5.19], [9.99, 0.37, 7.33], [13.16, 8.33, 6.42], [10.63, 6.97, 4.16], [11.96, 3.16, 8.18], [5.52, 10.37, 1.95], [1.17, 2.0, 9.49], [7.84, 12.88, 4.5], [1.41, 9.67, 9.12], [12.08, 0.09, 10.34], [11.91, 3.36, 4.55], [3.99, 13.21, 0.11], [10.8, 6.63, 9.21], [3.75, 4.39, 9.75], [10.97, 4.33, 1.14], [8.81, 2.02, 10.49]], "Si": [[5.2, 5.62, 13.8], [12.02, 12.18, 1.08], [6.73, 6.41, 4.1], [7.15, 7.0, 8.35], [13.51, 3.69, 9.71], [0.2, 3.32, 4.19], [9.96, 0.24, 9.61], [7.63, 0.26, 11.38], [9.89, 8.67, 9.63], [1.77, 10.44, 1.83], [3.74, 11.77, 1.9], [13.82, 10.49, 12.36], [6.33, 5.37, 6.12], [3.13, 11.94, 12.33], [4.37, 12.6, 10.42], [7.88, 7.05, 12.13], [7.82, 1.09, 3.52], [10.14, 12.25, 4.16]]}}, "density": {"method": "The volume that VASP's r²SCAN+rVV10 gave after the learned potential's quench.", "known_error": "It was about 4% under the measured density in 32 chalcogenide glasses and films.", "g_per_cm3": 4.17}, "thermal_conductivity": {"method": "Calculated by the harmonic theory of Allen and Feldman, in r²SCAN+rVV10 without spin, by our plane-wave PAW DFT code. That relaxed the cell's atoms again at its volume, to 0.003 eV/Å, and found its force constants by perturbation theory, at 300 eV and Γ. They were interpolated to 4×4×4 wavevectors, with the long-ranged forces of the Born charges. A mode's diffusivity sums its couplings to the others by the heat flux, and we gave that sum's delta function a Gaussian's standard deviation of 0.47 meV, which is four spacings of the lower half of the modes. The modes have Bose–Einstein statistics, and the structure is frozen at every temperature. Anharmonicity, the long free paths of sound waves, any electrons' heat and a film's interfaces are left out.", "known_error": "It usually reads low, and it failed its check on changes. For about 35 chalcogenide glasses and films at room temperature, it gave a median of about 0.75 of the measured value, and 0.6 to 1.15 for eight in ten. Most bulk selenides read about 0.7, as did Ge₂Sb₂Te₅, the best-measured film, while one laboratory's films and two Te-rich glasses mostly read high. It followed the changes among bulk Ge–Ga–Se glasses, but among like tellurides it did worse than assuming none. Other temperatures are unchecked, and many such glasses soften or crystallise below 600 K.", "at_300_k_w_per_m_k": 0.182, "along_x_y_and_z_at_300_k_w_per_m_k": [0.192, 0.154, 0.199], "by_temperature_w_per_m_k": {"100 K": 0.16, "150 K": 0.172, "200 K": 0.177, "250 K": 0.18, "300 K": 0.182, "400 K": 0.183, "500 K": 0.184, "600 K": 0.185}}, "dielectric_response": {"method": "Perturbation theory in r²SCAN+rVV10 by our DFT code, on one shifted k-point, with the ions' part from the harmonic modes at Γ. One soft mode can dominate that part in a cell.", "known_error": "These weren't checked against measurements, and defect levels in a quenched cell's gap can inflate them. In 99 chalcogenide cells the electronic constant was a median 6% above that of a method in VASP, and the static one 9%. In this cell, the program warned that the k-points may be too few for this response.", "electronic_dielectric_constant": 8.9, "static_dielectric_constant": 18.9, "mean_born_charges_e": {"Ge": 1.65, "Se": -1.64, "Si": 2.17}}, "run_times": ["r²SCAN+rVV10 relaxation, perturbation theory with a field and Allen–Feldman sums in our DFT code (100 atoms): 886 s on 16 vCPUs (AMD EPYC)."]}